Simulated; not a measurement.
{"material": "amorphous SiO₂/largely crystalline HfO₂ with an oxide layer of 75% Ba and 25% Rb", "family": "dipole layers between amorphous silica and largely crystalline hafnia", "design": {"dopant": "Ba", "codopant": "Rb", "share": 25}, "added_cations_1e14_per_cm2": {"Ba": 5.44, "Rb": 1.81}, "method": "Learned potentials made this structure. NEP89 quenched the two films, and PET-MAD relaxed them, and then, with every mass set to 25 u, melted the middle of the stack at 5000 K, held it at 3200 K for 4.5 ps, cooled it to 1400 K in 9 ps and then to 100 K, and relaxed it. r²SCAN at 500 eV (PAW, Γ point, dipole correction) then relaxed it for up to 12 steps, towards 0.12 eV/Å. Atoms tagged 0 stayed where the potentials put them, and those tagged 2 moved as one body. The undoped stacks' and crystalline oxides' values were calculated beforehand in the DFT code, with the same PAW files. A threshold shift is the vacuum step of a blank, which is the same stack with a layer of HfO₂, less this stack's.", "check_against_measurements": "This method missed its check: for six elements, differences between mean shifts were 0.32 V off, where 0.25 was allowed and predicting no change gives 0.44. That supports a large change's direction, and not its size. The other quantities are unchecked. No measured shift was compared for Ba. No measured shift was compared for Rb.", "limits": "There is no silicon channel, gate metal or fixed charge, and the layer was put at the interface by hand. The potentials have no explicit long-range electrostatics. PET-MAD's energies favour large dipoles more than r²SCAN's do, so it probably exaggerates differences between layers. The slab's free faces can set its gap. The melt's height is fixed by an assumed volume for each oxide, which the added thickness mostly repeats.", "note": "This is one small glass. Its step scatters from glass to glass by 0.6 to 1.2 V, depending on the layer, so only the mean of many is a prediction. A state's shares are as the DFT code divides it among the atoms, and another division would give other shares.", "zero_of_the_shifts": "The blank only adds HfO₂ to HfO₂, which should shift nothing, yet its vacuum step lies 0.26 ± 0.05 V from that of the stack with no layer, for an unknown cause. So the zero of these shifts is unsure by about that much, and those from the blank were mostly more negative than the measured ones.", "threshold_shift_of_all_cells_V": {"mean": -1.419, "standard_error": 0.091, "cells": 123, "mean_from_the_stack_with_no_layer": -1.155}, "r2SCAN": {"vacuum_step_hafnia_less_silica_eV": -0.357, "slab_gap_eV": 3.905, "highest_filled_state_shares": {"O": 0.93, "Si": 0.0, "Hf": 0.03, "Ba": 0.03, "Rb": 0.0}, "lowest_empty_state_shares": {"O": 0.56, "Si": 0.09, "Hf": 0.28, "Ba": 0.05, "Rb": 0.02}, "threshold_shift_V": -0.745, "largest_force_left_eV_per_angstrom": 0.096, "dopants": {"Ba": {"effective_coordination_number": 6.09, "oxygen_bond_angstrom": 2.762, "share_of_its_oxygens_on_Si": 0.43, "share_of_its_oxygens_on_Hf": 0.71}, "Rb": {"effective_coordination_number": 5.34, "oxygen_bond_angstrom": 2.933, "share_of_its_oxygens_on_Si": 0.57, "share_of_its_oxygens_on_Hf": 0.57}}, "Si_O_Si_bridges": 43, "oxygens_on_one_Si": 10, "O_O_bonds": 0}, "structure_from_the_learned_potentials": {"cell_angstrom": [10.5, 10.5, 30.0], "elements": "O Si O Si O O Si Si O Si O Si O O O O Si O O O O Si Si O O O Si O O O O O Si O O O O Si O O O O Si O O Si Si Si O O O Si O O Si O O O O O O Si Si O O O O O Si Si Si Si O O O O O Hf O Hf O Hf O O O O Hf O O O Hf O O O Hf Hf O O O O O Hf O O O Hf O O O O O Hf Hf Hf Hf Hf Hf O O Hf O O O O Hf Hf O Hf O O Hf O Hf O O O O Hf Hf Hf O O O O Ba Ba O Rb O Rb Ba O O O O Ba O Ba Ba", "tags": "110001111000001110101000011001101010100010010100000011001001111111111100121211121111221212211211111221221222122112122122212212122222111122121211111111111111111", "positions_angstrom": [[1.575, 7.963, 12.82], [6.47, 3.791, 10.972], [5.775, 4.204, 5.708], [0.482, 7.724, 6.351], [7.397, 4.171, 7.718], [2.375, 3.906, 10.194], [5.476, 9.283, 11.166], [2.017, 6.372, 13.041], [7.541, 4.463, 14.878], [7.151, 4.893, 6.271], [1.87, 5.605, 8.587], [2.647, 4.184, 8.597], [4.549, 8.046, 6.609], [10.038, 4.964, 7.583], [6.918, 2.727, 9.819], [5.367, 4.72, 13.574], [6.414, 6.713, 9.943], [0.224, 9.252, 5.807], [7.785, 7.569, 9.688], [6.677, 8.81, 7.722], [5.81, 9.848, 12.603], [1.114, 0.074, 6.26], [10.056, 5.0, 5.952], [2.691, 8.866, 8.512], [0.391, 0.531, 7.628], [0.52, 2.798, 11.401], [4.077, 4.408, 12.604], [0.072, 7.45, 7.927], [1.223, 1.496, 5.478], [10.431, 5.281, 10.062], [2.052, 0.768, 9.979], [8.544, 4.627, 5.447], [2.518, 9.668, 9.903], [0.797, 4.043, 5.471], [7.32, 3.449, 12.332], [3.434, 2.932, 5.763], [6.629, 9.918, 10.114], [5.918, 7.465, 7.24], [4.088, 4.281, 7.862], [10.306, 6.548, 5.469], [3.08, 3.33, 13.222], [8.363, 1.619, 7.813], [0.286, 5.98, 8.607], [0.974, 5.251, 12.314], [2.669, 10.062, 6.313], [6.59, 3.672, 13.844], [9.507, 0.617, 8.435], [7.537, 9.067, 9.068], [5.611, 6.534, 8.533], [2.092, 7.518, 6.299], [8.942, 9.605, 8.54], [4.738, 3.371, 6.665], [0.808, 0.252, 12.202], [9.889, 1.05, 9.972], [7.131, 2.637, 8.202], [1.788, 3.089, 7.725], [6.855, 5.318, 10.58], [5.706, 2.26, 7.436], [6.842, 6.506, 6.303], [5.074, 5.36, 16.724], [9.548, 8.859, 12.302], [0.752, 1.248, 10.866], [3.943, 4.407, 17.36], [3.932, 9.67, 10.722], [4.879, 3.759, 11.273], [1.247, 8.87, 10.522], [5.583, 7.642, 10.993], [3.419, 5.896, 12.304], [0.58, 9.02, 12.013], [0.97, 4.341, 10.963], [1.808, 2.898, 6.087], [3.081, 8.616, 6.947], [9.565, 9.496, 16.07], [2.067, 8.944, 24.549], [9.473, 1.541, 18.255], [5.568, 8.942, 24.545], [5.578, 10.357, 20.906], [0.196, 7.43, 20.15], [8.786, 7.715, 20.706], [3.818, 2.544, 24.111], [7.008, 7.634, 15.956], [3.001, 1.163, 17.361], [9.175, 6.404, 16.55], [3.763, 4.902, 18.961], [3.82, 4.014, 22.72], [7.32, 4.012, 22.729], [3.847, 6.287, 20.45], [2.076, 6.501, 24.493], [10.176, 8.417, 18.589], [0.317, 4.016, 22.732], [7.317, 2.54, 24.115], [0.352, 5.81, 19.09], [7.347, 9.686, 18.27], [9.067, 6.5, 24.5], [3.746, 9.438, 20.346], [0.609, 1.061, 19.823], [9.249, 1.729, 15.234], [4.367, 2.818, 17.379], [2.211, 5.067, 20.928], [2.071, 3.692, 24.541], [7.322, 1.287, 22.529], [7.326, 5.637, 16.557], [3.826, 6.542, 22.535], [0.31, 1.29, 22.534], [2.294, 4.43, 17.127], [5.57, 5.131, 23.017], [0.315, 9.262, 22.735], [7.32, 6.54, 22.538], [5.043, 7.82, 19.965], [3.816, 9.262, 22.728], [9.066, 3.691, 24.549], [1.596, 4.259, 19.184], [10.299, 0.763, 16.557], [3.819, 7.793, 24.122], [8.62, 8.215, 17.264], [0.317, 7.795, 24.128], [9.068, 5.132, 23.025], [2.034, 10.446, 20.888], [5.569, 1.248, 24.481], [7.318, 7.792, 24.125], [3.816, 1.287, 22.529], [9.308, 0.156, 20.748], [7.32, 9.259, 22.73], [5.569, 6.498, 24.494], [7.313, 6.468, 20.344], [0.316, 2.544, 24.119], [1.604, 1.509, 15.9], [5.569, 10.376, 23.012], [0.32, 6.543, 22.543], [9.066, 8.943, 24.553], [2.066, 10.379, 23.018], [5.565, 3.69, 24.542], [8.612, 3.266, 19.32], [2.399, 7.801, 20.146], [7.127, 1.929, 19.609], [8.473, 4.873, 20.574], [2.066, 1.252, 24.486], [9.066, 10.379, 23.018], [7.46, 0.028, 20.039], [2.071, 5.132, 23.019], [3.971, 10.4, 18.712], [9.064, 1.249, 24.492], [2.325, 2.297, 19.224], [5.589, 5.286, 20.92], [8.274, 0.592, 13.018], [5.039, 8.39, 17.134], [7.247, 6.752, 18.402], [1.387, 7.422, 16.669], [0.062, 3.09, 19.92], [7.738, 7.016, 13.192], [3.833, 0.87, 13.666], [6.153, 2.186, 14.261], [1.975, 6.051, 14.576], [7.796, 3.994, 17.736], [1.252, 0.214, 18.125], [4.698, 2.59, 20.385], [4.181, 0.196, 16.096], [0.843, 3.786, 14.769], [6.785, 1.686, 16.674]]}, "structure_after_r2SCAN": {"cell_angstrom": [10.5, 10.5, 30.0], "elements": "O Si O Si O O Si Si O Si O Si O O O O Si O O O O Si Si O O O Si O O O O O Si O O O O Si O O O O Si O O Si Si Si O O O Si O O Si O O O O O O Si Si O O O O O Si Si Si Si O O O O O Hf O Hf O Hf O O O O Hf O O O Hf O O O Hf Hf O O O O O Hf O O O Hf O O O O O Hf Hf Hf Hf Hf Hf O O Hf O O O O Hf Hf O Hf O O Hf O Hf O O O O Hf Hf Hf O O O O Ba Ba O Rb O Rb Ba O O O O Ba O Ba Ba", "tags": "110001111000001110101000011001101010100010010100000011001001111111111100121211121111221212211211111221221222122112122122212212122222111122121211111111111111111", "positions_angstrom": [[1.617, 7.853, 12.86], [6.473, 3.746, 10.982], [5.775, 4.204, 5.708], [0.482, 7.724, 6.351], [7.397, 4.171, 7.718], [2.398, 3.892, 10.184], [5.506, 9.224, 11.189], [2.041, 6.255, 13.113], [7.791, 4.147, 14.795], [7.151, 4.893, 6.271], [1.87, 5.605, 8.587], [2.647, 4.184, 8.597], [4.549, 8.046, 6.609], [10.038, 4.964, 7.583], [6.895, 2.701, 9.803], [5.464, 4.518, 13.676], [6.433, 6.68, 9.942], [0.224, 9.252, 5.807], [7.788, 7.551, 9.658], [6.677, 8.81, 7.722], [5.86, 9.763, 12.625], [1.114, 0.074, 6.26], [10.056, 5.0, 5.952], [2.691, 8.866, 8.512], [0.391, 0.531, 7.628], [0.558, 2.739, 11.376], [4.142, 4.295, 12.718], [0.072, 7.45, 7.927], [1.223, 1.496, 5.478], [10.449, 5.253, 10.06], [2.058, 0.705, 9.981], [8.544, 4.627, 5.447], [2.557, 9.621, 9.928], [0.797, 4.043, 5.471], [7.351, 3.33, 12.292], [3.434, 2.932, 5.763], [6.646, 9.891, 10.139], [5.918, 7.465, 7.24], [4.088, 4.281, 7.862], [10.306, 6.548, 5.469], [3.138, 3.208, 13.303], [8.363, 1.619, 7.813], [0.286, 5.98, 8.607], [1.026, 5.174, 12.314], [2.669, 10.062, 6.313], [6.696, 3.454, 13.848], [9.507, 0.617, 8.435], [7.537, 9.067, 9.068], [5.611, 6.534, 8.533], [2.092, 7.518, 6.299], [8.942, 9.605, 8.54], [4.738, 3.371, 6.665], [0.815, 0.164, 12.188], [9.897, 1.01, 9.978], [7.131, 2.637, 8.202], [1.788, 3.089, 7.725], [6.863, 5.272, 10.566], [5.706, 2.26, 7.436], [6.842, 6.506, 6.303], [5.4, 4.772, 16.76], [9.6, 8.731, 12.252], [0.767, 1.184, 10.873], [4.255, 3.828, 17.379], [3.976, 9.631, 10.729], [4.896, 3.721, 11.326], [1.334, 8.769, 10.557], [5.606, 7.592, 11.002], [3.492, 5.793, 12.461], [0.639, 8.914, 12.033], [0.988, 4.292, 10.96], [1.808, 2.898, 6.087], [3.081, 8.616, 6.947], [9.96, 8.905, 16.12], [2.372, 8.262, 24.562], [9.762, 0.956, 18.176], [5.872, 8.26, 24.558], [5.872, 9.701, 20.904], [0.513, 6.793, 20.247], [9.104, 7.03, 20.794], [4.123, 1.863, 24.124], [7.398, 7.087, 15.998], [3.284, 0.581, 17.353], [9.562, 5.815, 16.62], [4.063, 4.273, 18.98], [4.125, 3.332, 22.733], [7.624, 3.331, 22.742], [4.15, 5.647, 20.471], [2.381, 5.819, 24.506], [10.496, 7.836, 18.713], [0.622, 3.335, 22.746], [7.622, 1.858, 24.129], [0.677, 5.197, 19.144], [7.668, 9.091, 18.288], [9.372, 5.818, 24.514], [4.036, 8.8, 20.348], [0.912, 0.404, 19.777], [9.434, 1.169, 15.204], [4.656, 2.232, 17.388], [2.54, 4.368, 20.945], [2.376, 3.011, 24.554], [7.626, 0.606, 22.542], [7.695, 5.108, 16.605], [4.131, 5.86, 22.548], [0.615, 0.609, 22.548], [2.611, 3.887, 17.116], [5.875, 4.45, 23.03], [0.62, 8.581, 22.748], [7.625, 5.859, 22.551], [5.302, 7.18, 19.915], [4.121, 8.58, 22.741], [9.37, 3.01, 24.562], [1.894, 3.638, 19.196], [10.595, 0.233, 16.476], [4.124, 7.112, 24.135], [9.008, 7.65, 17.318], [0.622, 7.114, 24.142], [9.372, 4.451, 23.038], [2.314, 9.804, 20.876], [5.874, 0.567, 24.494], [7.623, 7.111, 24.138], [4.121, 0.606, 22.542], [9.608, -0.458, 20.718], [7.625, 8.578, 22.744], [5.874, 5.816, 24.508], [7.632, 5.806, 20.374], [0.621, 1.863, 24.132], [1.903, 1.037, 15.869], [5.873, 9.694, 23.025], [0.624, 5.861, 22.556], [9.37, 8.262, 24.566], [2.371, 9.698, 23.031], [5.87, 3.008, 24.555], [8.917, 2.623, 19.275], [2.686, 7.153, 20.24], [7.403, 1.318, 19.57], [8.76, 4.195, 20.564], [2.371, 0.571, 24.499], [9.371, 9.698, 23.032], [7.748, -0.567, 20.049], [2.376, 4.451, 23.032], [4.2, 9.744, 18.694], [9.369, 0.568, 24.505], [2.628, 1.657, 19.199], [5.893, 4.646, 20.934], [8.321, 0.461, 12.913], [5.409, 7.835, 17.153], [7.595, 6.17, 18.442], [1.837, 7.043, 16.902], [0.364, 2.443, 19.887], [8.045, 6.719, 13.233], [3.929, 0.71, 13.774], [6.291, 1.956, 14.244], [1.94, 5.894, 14.632], [8.157, 3.391, 17.682], [1.528, -0.389, 18.042], [4.958, 1.959, 20.405], [4.502, -0.306, 16.075], [0.984, 3.558, 14.946], [7.046, 1.133, 16.622]]}, "run_times": ["melt and quench of 2 cells with the learned potential PET-MAD, 64 runs (159 atoms): 1,761 to 6,635 s each on 4 vCPUs (AMD EPYC, Intel Xeon).", "r²SCAN relaxation, 123 runs (159 atoms): 126 to 4,817 s each on 16 vCPUs (AMD EPYC, Intel Xeon).", "HSE06 single point, 4 runs (159 atoms): 655 to 1,001 s each on 16 vCPUs (Intel Xeon)."]}